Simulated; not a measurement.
{"formula": "Ca2Cu3AuGe4", "space_group": "P-4m2", "property": "electric field gradients and quadrupole couplings", "method": {"name": "r²SCAN", "program": "dft", "known_error": "These runs use's own PAW data, which differ from the ground state's."}, "notes": ["The gradients are for atoms at rest. Vzz is the tensor's principal value of largest size. A coupling is the size of eQVzz/h, for the isotope's tabulated quadrupole moment Q (Stone, IAEA, INDC(NDS)-0833, 2021). A site's number counts its element's sites in the structure's order.", "Spin–orbit coupling is left out, which can move the gradients at and beside Au. In our tests it moved some heavy elements' by next to nothing, and Bi's in Bi₂Se₃ by over half."], "caution": "Some of these results are doubtful; see the notes after them.", "structure": {"cell": {"a": 4.171, "c": 10.333}, "sites": [["Ca", "2g", 0, 0.5, 0.2509], ["Cu", "1a", 0, 0, 0], ["Cu", "2g", 0, 0.5, 0.6285], ["Au", "1b", 0.5, 0.5, 0], ["Ge", "1c", 0.5, 0.5, 0.5], ["Ge", "1d", 0, 0, 0.5], ["Ge", "2g", 0, 0.5, 0.8577]], "relaxed_in": "r²SCAN", "starting_structure": "a calculated one from the Alexandria database"}, "values": {"sites": {"Ca": {"Vzz_1e21_V_per_m2": 0.88, "asymmetry": 0.16, "isotope": "43Ca", "quadrupole_coupling_size_MHz": 0.872, "highest_NQR_line_MHz": 0.186}, "Cu1": {"Vzz_1e21_V_per_m2": null}, "Cu2": {"Vzz_1e21_V_per_m2": -1.18, "asymmetry": 0.12, "isotope": "63Cu", "quadrupole_coupling_size_MHz": 6.26, "highest_NQR_line_MHz": 3.14}, "Au": {"Vzz_1e21_V_per_m2": -3.14, "asymmetry": 0.0, "Vzz_axis": "along c", "isotope": "197Au", "quadrupole_coupling_size_MHz": 41.6, "highest_NQR_line_MHz": 20.8}, "Ge1": {"Vzz_1e21_V_per_m2": -9.54, "asymmetry": 0.0, "isotope": "73Ge", "quadrupole_coupling_size_MHz": 45.2, "highest_NQR_line_MHz": 7.54}, "Ge2": {"Vzz_1e21_V_per_m2": -9.81, "asymmetry": 0.0, "isotope": "73Ge", "quadrupole_coupling_size_MHz": 46.5, "highest_NQR_line_MHz": 7.75}, "Ge3": {"Vzz_1e21_V_per_m2": 2.1, "asymmetry": 0.24, "isotope": "73Ge", "quadrupole_coupling_size_MHz": 9.95, "highest_NQR_line_MHz": 1.65}}}, "ground_state": {"method": "r²SCAN", "program": "dft", "energy_above_hull_meV_per_atom": 59, "magnetic_order": "none"}, "notes_on_the_results": {"notes": ["In 10²¹ V/m², Vzz comes out as +0.05 (asymmetry 0.00) at Cu1. That isn't given as a value, since it changes much with the k-points.", "At Au, a coarser mesh of k-points changes the gradient by 10%.", "By Löwdin's projections in the DFT code, Au's d orbitals hold 9.57 electrons, and dxy + dx²−y² − (dxz + dyz)/2 − dz² is +0.03, with z along the axis of Vzz. These counts move charge from anions to cations, so they compare only between sites with like neighbours, and to about 0.03 electron. A positive imbalance makes Vzz more positive, but uneven p orbitals, which aren't counted, often outweigh it.", "The gradient at Au is less sure than the known error says. Those of linear gold(I) were 11 to 38% too small, and those of square-planar gold(III) up to 1.9 mm/s off, most of all where the measured one is near zero.", "At Ca, Cu2, Ge1, Ge2 and Ge3, a coarser mesh of k-points may change the gradient by up to a quarter, or by 0.04 × 10²¹ V/m² where it is small."]}, "run_times": {"this_property": ["r²SCAN single point with electric field gradients (10 atoms, 2,250 k-points): 2.4 min on 4 vCPUs (Intel Xeon).", "r²SCAN single point with electric field gradients on a coarser k-mesh as a check (10 atoms, 1,024 k-points): 47 s on 4 vCPUs (Intel Xeon).", "r²SCAN single point (10 atoms, 486 k-points): 41 s on 4 vCPUs (AMD EPYC).", "Together these used 15 vCPU-minutes."]}}